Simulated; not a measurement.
{"material": "amorphous Si₀.₉Hf₀.₁O₂ on InGaP₂", "family": "amorphous insulators on silicon, germanium and other cubic channels", "design": {"channel": "InGaP2", "host": "Si", "guest": "Hf", "share": 0.1, "nitrogen": 0}, "what": "one periodic stack of amorphous Si₀.₉Hf₀.₁O₂ and InGaP₂(001), with two interfaces", "formula": "Ga24Hf5In24O108P40Si43", "method": "A stack is periodic, with two abrupt interfaces on InGaP₂(001), and has no native oxide, interlayer, hydrogen or fixed charge. Both of the channel's faces end in Ga and In. The insulator has just enough extra anions to take the electrons of the faces' cut bonds. The channel is an unstrained, ordered cell of eight atoms, and not a random alloy. The insulator was melted and quenched between the faces by the learned potential PET-MAD, with every mass set to 25 u, under restraints that keep the channel whole, its back bonds free of anions, the anions apart and the film unpolarised. Then r²SCAN relaxed it for up to about eight steps at one k-point, with the channel's inner planes held, and lined up the two sides by the potentials at their atoms. The insulator's edges are medians over 6 cells of the glass alone, which PET-MAD quenched and r²SCAN relaxed. They are from PBE0 with 1/ε∞ of exact exchange, in one snapshot of PET-MAD's zero-point and 300 K vibrations. The channel's edges are HSE06's at r²SCAN's lattice, with the valence edge raised as spin–orbit coupling raises r²SCAN's. The code is our DFT code, but for the channel's lattice and spin–orbit shift and the glass's ε∞, which are VASP's.", "check_against_measurements": {"summary": "This method failed its check, against internal photoemission from one group on 12 channels and photoemission from seven groups on silicon. Between channels, a change in the insulator's conduction edge over the channel's valence edge was 0.68 eV off (root mean square), where 0.5 was allowed and predicting no change gives 0.70. A change of insulator was 0.69 eV off for electrons, against 0.64, and 0.87 for holes, against 0.92. Without silica, both were about twice as far off as predicting no change. Against internal photoemission, the conduction edges of insulators other than silica lay 0.5 eV too low on silicon, on average, and 0.5 eV too high on germanium. Barriers for holes were 0.7 eV too high on average, and Al₂O₃'s and HfO₂'s on silicon 0.9 to 2.3 eV too high. Nine of the alloy channels weren't compared, SiGe among them. The channel's gap, which the barrier for electrons subtracts, is unchecked, as are the density, the permittivity and the bonds.", "properties": {}}, "caveats": ["The potential feels no long-range field, and it sets where the ions near the interface end up, and so the interface's dipole. Melting eight pairs again in r²SCAN moved their mean barriers by up to 0.7 eV, and the standard errors leave that out.", "A stack has a gap if r²SCAN gives it over 0.3 eV at its one k-point. The others are averaged in, and the mean is unsound if they are the majority.", "By our own rule, a cell is partly crystallised if its cations' strongest Bragg peak is over half a perfect crystal's. Glassy ones have 0.15 to 0.4 of it, and some lie between.", "The hybrid's gaps of these glasses can miss those of real films by about 2 eV either way. Silica's is 9.9 eV against a measured 8.9 (Afanas'ev and Stesmans, 2000)."], "this_stack": {"electron_barrier_ev": 4.241, "hole_barrier_ev": 3.15, "r2scan_gap_at_one_k_point_ev": 1.571}, "mean_of_all_stacks": {"electron_barrier_ev": 3.768, "hole_barrier_ev": 3.623, "percent_with_a_gap": 100.0}, "partly_crystallised": false, "strongest_bragg_peak_of_the_cations": 0.245, "mean_atom_of_the_channel_faces": {"bonds_to_insulator_anions": 2.062, "bonds_to_insulator_cations": 0.062, "bonds_along_the_face": 0.0, "share_with_under_four_bonds": 0.062}, "largest_force_left_ev_angstrom": 0.078, "quench_ps": 13.8, "structure_from_learned_potential": {"lattice_angstrom": [[11.355, 0.0, 0.0], [0.0, 11.355, 0.0], [0.0, 0.0, 33.913]], "sites_fractional": [["Ga", 0.0105, 0.9825, 0.4149], ["In", 0.278, 0.3011, 0.4319], ["Ga", 0.9979, 0.4945, 0.4134], ["In", 0.2772, 0.7402, 0.416], ["Ga", 0.4722, 0.0107, 0.4143], ["In", 0.7802, 0.282, 0.428], ["Ga", 0.508, 0.5014, 0.4079], ["In", 0.6942, 0.727, 0.4254], ["P", 0.1158, 0.3606, 0.3782], ["P", 0.3716, 0.1517, 0.3784], ["P", 0.1255, 0.8618, 0.3755], ["P", 0.388, 0.6185, 0.3671], ["P", 0.6255, 0.3564, 0.3768], ["P", 0.894, 0.1271, 0.3827], ["P", 0.6085, 0.8819, 0.3797], ["P", 0.8781, 0.6379, 0.3813], ["Ga", 0.0022, 0.2434, 0.3352], ["In", 0.2513, 0.0057, 0.3356], ["Ga", 0.9961, 0.7458, 0.3353], ["In", 0.2403, 0.4908, 0.3337], ["Ga", 0.5017, 0.2474, 0.3343], ["In", 0.7526, 0.0022, 0.3379], ["Ga", 0.5033, 0.7548, 0.3331], ["In", 0.7518, 0.5025, 0.3375], ["P", 0.1144, 0.125, 0.293], ["P", 0.3856, 0.375, 0.293], ["P", 0.1144, 0.625, 0.293], ["P", 0.3856, 0.875, 0.293], ["P", 0.6144, 0.125, 0.293], ["P", 0.8856, 0.375, 0.293], ["P", 0.6144, 0.625, 0.293], ["P", 0.8856, 0.875, 0.293], ["Ga", 0.0, 0.0, 0.2511], ["In", 0.25, 0.25, 0.2511], ["Ga", 0.0, 0.5, 0.2511], ["In", 0.25, 0.75, 0.2511], ["Ga", 0.5, 0.0, 0.2511], ["In", 0.75, 0.25, 0.2511], ["Ga", 0.5, 0.5, 0.2511], ["In", 0.75, 0.75, 0.2511], ["P", 0.1144, 0.375, 0.2093], ["P", 0.3856, 0.125, 0.2093], ["P", 0.1144, 0.875, 0.2093], ["P", 0.3856, 0.625, 0.2093], ["P", 0.6144, 0.375, 0.2093], ["P", 0.8856, 0.125, 0.2093], ["P", 0.6144, 0.875, 0.2093], ["P", 0.8856, 0.625, 0.2093], ["Ga", 0.0, 0.25, 0.1674], ["In", 0.25, 0.0, 0.1674], ["Ga", 0.0, 0.75, 0.1674], ["In", 0.25, 0.5, 0.1674], ["Ga", 0.5, 0.25, 0.1674], ["In", 0.75, 0.0, 0.1674], ["Ga", 0.5, 0.75, 0.1674], ["In", 0.75, 0.5, 0.1674], ["P", 0.1144, 0.125, 0.1256], ["P", 0.3856, 0.375, 0.1256], ["P", 0.1144, 0.625, 0.1256], ["P", 0.3856, 0.875, 0.1256], ["P", 0.6144, 0.125, 0.1256], ["P", 0.8856, 0.375, 0.1256], ["P", 0.6144, 0.625, 0.1256], ["P", 0.8856, 0.875, 0.1256], ["Ga", 0.0101, 0.9955, 0.0805], ["In", 0.2472, 0.2475, 0.0828], ["Ga", 0.0002, 0.5014, 0.0863], ["In", 0.2456, 0.7551, 0.0815], ["Ga", 0.4936, 0.0029, 0.0856], ["In", 0.7607, 0.2434, 0.0847], ["Ga", 0.4988, 0.5024, 0.088], ["In", 0.7495, 0.7532, 0.0855], ["P", 0.1091, 0.382, 0.0436], ["P", 0.3869, 0.1217, 0.0392], ["P", 0.1324, 0.8861, 0.0342], ["P", 0.3973, 0.6256, 0.0434], ["P", 0.6284, 0.3913, 0.0516], ["P", 0.8952, 0.1281, 0.0377], ["P", 0.6137, 0.8853, 0.0461], ["P", 0.894, 0.6336, 0.0464], ["Ga", 0.9756, 0.2866, 0.999], ["In", 0.2924, 0.0093, 0.9794], ["Ga", 0.9892, 0.7683, 0.0023], ["In", 0.2784, 0.4792, 0.0078], ["Ga", 0.5228, 0.2578, 0.0148], ["In", 0.7339, 0.0203, 0.0022], ["Ga", 0.5295, 0.7392, 0.0053], ["In", 0.7489, 0.524, 0.0066], ["O", 0.2594, 0.2426, 0.6891], ["O", 0.1957, 0.398, 0.8079], ["O", 0.5204, 0.5567, 0.5045], ["O", 0.4174, 0.0616, 0.565], ["Si", 0.3797, 0.2832, 0.7113], ["Si", 0.9341, 0.8113, 0.8901], ["Si", 0.1953, 0.0391, 0.8403], ["O", 0.9055, 0.0941, 0.8108], ["Hf", 0.8759, 0.2131, 0.8684], ["O", 0.6403, 0.5581, 0.4289], ["O", 0.97, 0.498, 0.6221], ["O", 0.8466, 0.8512, 0.987], ["O", 0.9364, 0.8923, 0.7708], ["O", 0.6293, 0.4096, 0.9494], ["O", 0.1513, 0.1613, 0.5549], ["O", 0.9024, 0.4175, 0.4548], ["O", 0.4772, 0.025, 0.7772], ["O", 0.0328, 0.2611, 0.7736], ["O", 0.4358, 0.0075, 0.9403], ["O", 0.4508, 0.8913, 0.517], ["O", 0.6548, 0.9084, 0.9526], ["O", 0.2396, 0.953, 0.494], ["Si", 0.0809, 0.1074, 0.5922], ["Si", 0.7518, 0.7964, 0.9555], ["O", 0.1745, 0.7785, 0.6249], ["O", 0.2975, 0.6171, 0.6592], ["Si", 0.6481, 0.6304, 0.5088], ["O", 0.7691, 0.5497, 0.5025], ["O", 0.8773, 0.6719, 0.6664], ["Si", 0.687, 0.297, 0.8007], ["O", 0.926, 0.7026, 0.5921], ["O", 0.6116, 0.9623, 0.6632], ["Si", 0.4834, 0.4175, 0.9439], ["O", 0.4425, 0.392, 0.6904], ["O", 0.8245, 0.3611, 0.9854], ["O", 0.3723, 0.7127, 0.8798], ["O", 0.3235, 0.8558, 0.6811], ["O", 0.7637, 0.0595, 0.6132], ["O", 0.3735, 0.8889, 0.4361], ["Si", 0.5573, 0.5455, 0.8057], ["O", 0.6211, 0.0472, 0.5227], ["Si", 0.4143, 0.1984, 0.5783], ["O", 0.748, 0.5608, 0.6152], ["Si", 0.9551, 0.9516, 0.8126], ["O", 0.4371, 0.5521, 0.937], ["O", 0.473, 0.824, 0.8179], ["O", 0.0134, 0.5747, 0.5002], ["O", 0.2653, 0.5545, 0.5016], ["O", 0.4009, 0.6697, 0.4534], ["O", 0.3149, 0.8609, 0.7623], ["O", 0.153, 0.9786, 0.7255], ["Si", 0.5585, 0.6867, 0.7307], ["O", 0.2318, 0.4237, 0.9555], ["O", 0.3105, 0.4914, 0.877], ["Hf", 0.4575, 0.5586, 0.673], ["O", 0.1289, 0.0509, 0.9602], ["O", 0.4363, 0.3718, 0.9873], ["O", 0.6174, 0.6226, 0.6935], ["Si", 0.5211, 0.9786, 0.5471], ["O", 0.5502, 0.8368, 0.8913], ["O", 0.6447, 0.6692, 0.5552], ["O", 0.1549, 0.1066, 0.633], ["O", 0.0139, 0.6602, 0.9636], ["O", 0.4663, 0.169, 0.7153], ["O", 0.5855, 0.9211, 0.5853], ["Si", 0.717, 0.1438, 0.5098], ["Si", 0.2438, 0.8684, 0.7211], ["O", 0.4024, 0.4371, 0.4489], ["O", 0.9982, 0.3161, 0.847], ["Si", 0.4927, 0.7493, 0.8572], ["O", 0.0933, 0.956, 0.8225], ["O", 0.1432, 0.3304, 0.6261], ["O", 0.3518, 0.2184, 0.6201], ["Si", 0.7239, 0.2992, 0.956], ["Si", 0.6757, 0.9472, 0.6205], ["O", 0.9699, 0.0979, 0.8982], ["O", 0.7596, 0.8339, 0.627], ["O", 0.754, 0.1436, 0.4646], ["Si", 0.2142, 0.2731, 0.53], ["O", 0.912, 0.4012, 0.5375], ["O", 0.8279, 0.1192, 0.54], ["Si", 0.0732, 0.6219, 0.9219], ["Si", 0.8264, 0.1568, 0.5858], ["O", 0.3452, 0.314, 0.7571], ["O", 0.8961, 0.8796, 0.85], ["O", 0.2073, 0.2977, 0.8952], ["O", 0.5176, 0.594, 0.6189], ["O", 0.1891, 0.0251, 0.888], ["O", 0.5837, 0.2262, 0.7787], ["O", 0.1494, 0.3886, 0.547], ["Hf", 0.0491, 0.8196, 0.5896], ["O", 0.6491, 0.1969, 0.9815], ["O", 0.5604, 0.626, 0.847], ["O", 0.6596, 0.0469, 0.7331], ["Si", 0.3768, 0.9498, 0.4805], ["Si", 0.3325, 0.3499, 0.8791], ["O", 0.7917, 0.8729, 0.7035], ["O", 0.1587, 0.7426, 0.4697], ["O", 0.2029, 0.2558, 0.4833], ["Si", 0.8787, 0.6049, 0.6232], ["Si", 0.6481, 0.3173, 0.566], ["O", 0.6665, 0.7491, 0.4836], ["O", 0.6047, 0.635, 0.773], ["Si", 0.3967, 0.9231, 0.7947], ["O", 0.0107, 0.6917, 0.8853], ["O", 0.7642, 0.2836, 0.5924], ["Si", 0.3978, 0.5555, 0.4799], ["O", 0.0536, 0.4829, 0.9129], ["Si", 0.1299, 0.3697, 0.9284], ["O", 0.423, 0.6511, 0.7243], ["Si", 0.2396, 0.7422, 0.6653], ["Si", 0.3331, 0.6015, 0.9055], ["Si", 0.8954, 0.4849, 0.5001], ["O", 0.0237, 0.9404, 0.4659], ["O", 0.1381, 0.5455, 0.4365], ["O", 0.8124, 0.7725, 0.9138], ["O", 0.45, 0.7961, 0.9636], ["O", 0.3782, 0.3041, 0.837], ["Si", 0.5464, 0.1184, 0.7503], ["O", 0.1579, 0.7566, 0.7072], ["O", 0.7889, 0.2505, 0.9187], ["Si", 0.9121, 0.1872, 0.7691], ["O", 0.4223, 0.4979, 0.7992], ["Hf", 0.0204, 0.3769, 0.5856], ["O", 0.8046, 0.2791, 0.773], ["O", 0.612, 0.4497, 0.5685], ["O", 0.0137, 0.9875, 0.5861], ["O", 0.0418, 0.2823, 0.9513], ["Hf", 0.9853, 0.9531, 0.7178], ["O", 0.1724, 0.1722, 0.8265], ["O", 0.9688, 0.8857, 0.662], ["O", 0.4443, 0.0688, 0.4658], ["Si", 0.2272, 0.2299, 0.6429], ["O", 0.6768, 0.6864, 0.977], ["O", 0.352, 0.2741, 0.5437], ["O", 0.5804, 0.83, 0.7309], ["O", 0.3202, 0.9877, 0.8286], ["Si", 0.1232, 0.8704, 0.4913], ["O", 0.9188, 0.1084, 0.7304], ["O", 0.6688, 0.2756, 0.5207], ["Si", 0.5127, 0.8906, 0.9339], ["Si", 0.3379, 0.3822, 0.7979], ["O", 0.2144, 0.6479, 0.9272], ["O", 0.9628, 0.1977, 0.5981], ["Si", 0.1017, 0.2913, 0.8141], ["O", 0.0871, 0.8222, 0.5336], ["O", 0.6453, 0.4321, 0.8088], ["Si", 0.0758, 0.0219, 0.9169], ["Si", 0.1419, 0.5986, 0.4807], ["O", 0.7229, 0.239, 0.8423], ["O", 0.0148, 0.8906, 0.9196], ["Si", 0.6556, 0.9266, 0.7072], ["Si", 0.8478, 0.8096, 0.6633], ["O", 0.4407, 0.328, 0.9103], ["Si", 0.6269, 0.5754, 0.5907], ["O", 0.5487, 0.2352, 0.5856]]}, "structure_after_r2scan": {"lattice_angstrom": [[11.355, 0.0, 0.0], [0.0, 11.355, 0.0], [0.0, 0.0, 33.913]], "sites_fractional": [["Ga", 0.0037, 0.9813, 0.4151], ["In", 0.2774, 0.2883, 0.4323], ["Ga", 0.9952, 0.4947, 0.4123], ["In", 0.2672, 0.7352, 0.4155], ["Ga", 0.465, 0.0081, 0.4125], ["In", 0.7752, 0.2823, 0.4267], ["Ga", 0.5, 0.5025, 0.4048], ["In", 0.6971, 0.7289, 0.4236], ["P", 0.1137, 0.3571, 0.379], ["P", 0.3677, 0.1501, 0.3764], ["P", 0.1196, 0.8615, 0.3756], ["P", 0.3807, 0.6208, 0.3648], ["P", 0.6187, 0.3511, 0.3762], ["P", 0.8915, 0.129, 0.3826], ["P", 0.6053, 0.883, 0.379], ["P", 0.8787, 0.6393, 0.3804], ["Ga", 0.0009, 0.2442, 0.3349], ["In", 0.2474, 0.0019, 0.3357], ["Ga", 0.9957, 0.7454, 0.3347], ["In", 0.2361, 0.4867, 0.3339], ["Ga", 0.4991, 0.2452, 0.3332], ["In", 0.7517, 0.0025, 0.338], ["Ga", 0.5022, 0.7539, 0.333], ["In", 0.7458, 0.5017, 0.3399], ["P", 0.1144, 0.125, 0.293], ["P", 0.3856, 0.375, 0.293], ["P", 0.1144, 0.625, 0.293], ["P", 0.3856, 0.875, 0.293], ["P", 0.6144, 0.125, 0.293], ["P", 0.8856, 0.375, 0.293], ["P", 0.6144, 0.625, 0.293], ["P", 0.8856, 0.875, 0.293], ["Ga", 0.0, 0.0, 0.2511], ["In", 0.25, 0.25, 0.2511], ["Ga", 0.0, 0.5, 0.2511], ["In", 0.25, 0.75, 0.2511], ["Ga", 0.5, 0.0, 0.2511], ["In", 0.75, 0.25, 0.2511], ["Ga", 0.5, 0.5, 0.2511], ["In", 0.75, 0.75, 0.2511], ["P", 0.1144, 0.375, 0.2093], ["P", 0.3856, 0.125, 0.2093], ["P", 0.1144, 0.875, 0.2093], ["P", 0.3856, 0.625, 0.2093], ["P", 0.6144, 0.375, 0.2093], ["P", 0.8856, 0.125, 0.2093], ["P", 0.6144, 0.875, 0.2093], ["P", 0.8856, 0.625, 0.2093], ["Ga", 0.0, 0.25, 0.1674], ["In", 0.25, 0.0, 0.1674], ["Ga", 0.0, 0.75, 0.1674], ["In", 0.25, 0.5, 0.1674], ["Ga", 0.5, 0.25, 0.1674], ["In", 0.75, 0.0, 0.1674], ["Ga", 0.5, 0.75, 0.1674], ["In", 0.75, 0.5, 0.1674], ["P", 0.1144, 0.125, 0.1256], ["P", 0.3856, 0.375, 0.1256], ["P", 0.1144, 0.625, 0.1256], ["P", 0.3856, 0.875, 0.1256], ["P", 0.6144, 0.125, 0.1256], ["P", 0.8856, 0.375, 0.1256], ["P", 0.6144, 0.625, 0.1256], ["P", 0.8856, 0.875, 0.1256], ["Ga", 0.0101, 0.9952, 0.0798], ["In", 0.248, 0.2468, 0.0822], ["Ga", 0.0001, 0.5015, 0.0857], ["In", 0.2462, 0.7541, 0.081], ["Ga", 0.4935, 0.0023, 0.0847], ["In", 0.7601, 0.2435, 0.0842], ["Ga", 0.499, 0.5016, 0.0873], ["In", 0.7489, 0.7536, 0.085], ["P", 0.1065, 0.3797, 0.0424], ["P", 0.385, 0.1188, 0.0374], ["P", 0.1303, 0.8817, 0.0325], ["P", 0.3958, 0.622, 0.042], ["P", 0.6271, 0.3897, 0.0498], ["P", 0.8923, 0.126, 0.0367], ["P", 0.6116, 0.8827, 0.0443], ["P", 0.8916, 0.6321, 0.0451], ["Ga", 0.973, 0.2824, 0.9975], ["In", 0.284, 0.0025, 0.978], ["Ga", 0.9849, 0.7639, 0.9995], ["In", 0.276, 0.4749, 0.0057], ["Ga", 0.5215, 0.2547, 0.0128], ["In", 0.7326, 0.0159, 0.0001], ["Ga", 0.5272, 0.7354, 0.0032], ["In", 0.7476, 0.5218, 0.0045], ["O", 0.2418, 0.2355, 0.6883], ["O", 0.1841, 0.3916, 0.8056], ["O", 0.519, 0.546, 0.4989], ["O", 0.3941, 0.0565, 0.5608], ["Si", 0.3629, 0.2827, 0.7089], ["Si", 0.9285, 0.8, 0.8868], ["Si", 0.1879, 0.0352, 0.8391], ["O", 0.8993, 0.0821, 0.808], ["Hf", 0.8669, 0.2029, 0.8668], ["O", 0.6414, 0.5626, 0.4164], ["O", 0.9513, 0.497, 0.6195], ["O", 0.8437, 0.8492, 0.9831], ["O", 0.9375, 0.883, 0.767], ["O", 0.626, 0.4071, 0.9466], ["O", 0.1146, 0.1789, 0.5546], ["O", 0.895, 0.419, 0.4525], ["O", 0.4591, 0.0187, 0.7713], ["O", 0.0217, 0.2534, 0.7712], ["O", 0.4267, 0.9998, 0.9385], ["O", 0.4388, 0.8905, 0.5128], ["O", 0.6489, 0.9033, 0.9497], ["O", 0.2248, 0.9572, 0.4904], ["Si", 0.0489, 0.1143, 0.5916], ["Si", 0.7472, 0.7925, 0.9526], ["O", 0.1673, 0.801, 0.6229], ["O", 0.2767, 0.6312, 0.6589], ["Si", 0.6397, 0.6265, 0.507], ["O", 0.7614, 0.5473, 0.5006], ["O", 0.8546, 0.6726, 0.6631], ["Si", 0.6769, 0.2861, 0.7991], ["O", 0.916, 0.7032, 0.5903], ["O", 0.591, 0.9507, 0.6617], ["Si", 0.4801, 0.4137, 0.9418], ["O", 0.4143, 0.394, 0.6855], ["O", 0.8231, 0.3597, 0.9827], ["O", 0.3636, 0.7063, 0.877], ["O", 0.3135, 0.8646, 0.6822], ["O", 0.7351, 0.0672, 0.6132], ["O", 0.3642, 0.8875, 0.4335], ["Si", 0.5493, 0.5366, 0.8044], ["O", 0.5997, 0.0509, 0.5199], ["Si", 0.39, 0.1899, 0.5773], ["O", 0.7321, 0.561, 0.6096], ["Si", 0.9524, 0.9413, 0.8096], ["O", 0.4316, 0.5475, 0.9342], ["O", 0.464, 0.8192, 0.8152], ["O", 0.0057, 0.5714, 0.4977], ["O", 0.2608, 0.5496, 0.4987], ["O", 0.3976, 0.6633, 0.4501], ["O", 0.2954, 0.859, 0.763], ["O", 0.1446, 0.9941, 0.7245], ["Si", 0.5478, 0.6791, 0.7296], ["O", 0.2296, 0.4163, 0.9533], ["O", 0.304, 0.4853, 0.8745], ["Hf", 0.435, 0.5636, 0.6717], ["O", 0.1178, 0.0383, 0.9587], ["O", 0.4344, 0.3681, 0.985], ["O", 0.6, 0.6144, 0.6913], ["Si", 0.503, 0.9779, 0.5445], ["O", 0.5414, 0.8323, 0.8887], ["O", 0.6243, 0.6667, 0.5525], ["O", 0.1235, 0.1049, 0.6322], ["O", 0.0052, 0.653, 0.9611], ["O", 0.4562, 0.1734, 0.7118], ["O", 0.567, 0.9228, 0.5829], ["Si", 0.6928, 0.1534, 0.5099], ["Si", 0.2312, 0.8807, 0.7214], ["O", 0.3952, 0.4334, 0.4452], ["O", 0.9878, 0.3055, 0.8448], ["Si", 0.4843, 0.7444, 0.855], ["O", 0.09, 0.9487, 0.8202], ["O", 0.1292, 0.3276, 0.6247], ["O", 0.3261, 0.1984, 0.619], ["Si", 0.7212, 0.2975, 0.954], ["Si", 0.6551, 0.9486, 0.6189], ["O", 0.9565, 0.0851, 0.8969], ["O", 0.7461, 0.8392, 0.6223], ["O", 0.7333, 0.1533, 0.4649], ["Si", 0.1931, 0.2807, 0.5294], ["O", 0.9018, 0.3947, 0.535], ["O", 0.8015, 0.1307, 0.5408], ["Si", 0.0656, 0.6124, 0.9199], ["Si", 0.7979, 0.1669, 0.5868], ["O", 0.3336, 0.3134, 0.7547], ["O", 0.8929, 0.8659, 0.8459], ["O", 0.2023, 0.2905, 0.8932], ["O", 0.4998, 0.6114, 0.6188], ["O", 0.1788, 0.0244, 0.8864], ["O", 0.5704, 0.2195, 0.7771], ["O", 0.1374, 0.4018, 0.5455], ["Hf", 0.0298, 0.8308, 0.5913], ["O", 0.6475, 0.194, 0.9791], ["O", 0.5526, 0.6214, 0.8445], ["O", 0.6445, 0.0447, 0.7297], ["Si", 0.3621, 0.9517, 0.4776], ["Si", 0.3271, 0.344, 0.8774], ["O", 0.7804, 0.8755, 0.6994], ["O", 0.1534, 0.7425, 0.4719], ["O", 0.1849, 0.2623, 0.4824], ["Si", 0.8615, 0.6051, 0.6202], ["Si", 0.6164, 0.3211, 0.5666], ["O", 0.6573, 0.7433, 0.4809], ["O", 0.5966, 0.6227, 0.7706], ["Si", 0.3852, 0.9198, 0.7937], ["O", 0.0021, 0.6783, 0.8826], ["O", 0.7345, 0.293, 0.5922], ["Si", 0.3921, 0.5495, 0.477], ["O", 0.0481, 0.4728, 0.9115], ["Si", 0.1263, 0.3612, 0.9271], ["O", 0.4097, 0.6523, 0.7237], ["Si", 0.2249, 0.7593, 0.6639], ["Si", 0.3262, 0.5953, 0.9033], ["Si", 0.888, 0.4819, 0.4986], ["O", 0.0093, 0.9312, 0.4651], ["O", 0.1331, 0.5561, 0.434], ["O", 0.8052, 0.7676, 0.9104], ["O", 0.4467, 0.7874, 0.9611], ["O", 0.3689, 0.2981, 0.8348], ["Si", 0.5317, 0.1163, 0.7472], ["O", 0.1345, 0.7797, 0.7043], ["O", 0.7844, 0.25, 0.9163], ["Si", 0.903, 0.176, 0.767], ["O", 0.4138, 0.4913, 0.7973], ["Hf", 0.0095, 0.3774, 0.5843], ["O", 0.7926, 0.2653, 0.7706], ["O", 0.572, 0.4514, 0.5707], ["O", 0.9841, 0.9956, 0.5817], ["O", 0.0397, 0.2721, 0.9498], ["Hf", 0.9819, 0.9447, 0.7144], ["O", 0.1645, 0.166, 0.8233], ["O", 0.9553, 0.8825, 0.6559], ["O", 0.4243, 0.0733, 0.4623], ["Si", 0.2052, 0.2223, 0.6427], ["O", 0.6749, 0.6818, 0.9742], ["O", 0.3288, 0.2699, 0.5438], ["O", 0.5758, 0.8216, 0.73], ["O", 0.316, 0.9872, 0.8285], ["Si", 0.1114, 0.87, 0.4923], ["O", 0.9103, 0.097, 0.7279], ["O", 0.6381, 0.2828, 0.5209], ["Si", 0.5067, 0.8848, 0.932], ["Si", 0.3267, 0.3773, 0.7964], ["O", 0.2066, 0.6406, 0.9246], ["O", 0.9339, 0.2053, 0.5998], ["Si", 0.0911, 0.2839, 0.8118], ["O", 0.0781, 0.8293, 0.5354], ["O", 0.6367, 0.4222, 0.8074], ["Si", 0.0659, 0.0125, 0.9152], ["Si", 0.1361, 0.5979, 0.48], ["O", 0.7142, 0.2251, 0.8401], ["O", 0.0121, 0.8783, 0.9155], ["Si", 0.6423, 0.922, 0.7056], ["Si", 0.8313, 0.8112, 0.6591], ["O", 0.4376, 0.3247, 0.9078], ["Si", 0.6042, 0.5792, 0.5898], ["O", 0.523, 0.2298, 0.585]]}, "definitions": "The barrier for holes is the channel's valence edge less the insulator's, and that for electrons is the insulator's conduction edge less the channel's. By our own rule, the glass's valence edge passes over one filled level for every 20 anions, which in oxides usually puts it 0.2 to 0.7 eV under the highest, and with nitrogen can put it further. Its conduction edge passes over up to as many empty levels that are spread over fewer than ten atoms.", "run_times": ["r²SCAN and HSE06 on the channel's crystal in our DFT code (8 atoms): 85 s on 16 vCPUs (Intel Xeon).", "melt, quench and vibrations of the glass with PET-MAD, 6 runs (114 atoms): 2,569 to 2,647 s each on 4 vCPUs (AMD EPYC).", "r²SCAN relaxation of the glass in our DFT code, 6 runs (114 atoms): 123 to 323 s each on 16 vCPUs (AMD EPYC, Intel Xeon).", "levels of the glass in our DFT code, once with HSE06 and twice with dielectric-dependent PBE0, 6 runs (114 atoms): 223 to 369 s each on 16 vCPUs (AMD EPYC, Intel Xeon).", "melt and quench of the insulator on the channel with PET-MAD, 10 runs (244 atoms): 662 to 1,452 s each on 16 vCPUs (AMD EPYC, Intel Xeon).", "r²SCAN relaxation of the stack in our DFT code, 10 runs (244 atoms): 157 to 298 s each on 16 vCPUs (AMD EPYC)."]}